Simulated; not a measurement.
{"formula": "AuBi2Sb2", "space_group": "C2/m", "property": "electric field gradients and quadrupole couplings", "method": {"name": "r²SCAN+rVV10", "program": "dft", "known_error": "These runs use's own PAW data, which differ from the ground state's."}, "notes": ["Spin–orbit coupling is left out, which can move the gradients at and beside Au, Bi and Sb. In our tests it moved some heavy elements' by next to nothing, and Bi's in Bi₂Se₃ by over half."], "caution": "Some of these results are doubtful; see the notes after them.", "structure": {"cell": {"a": 12.975, "b": 4.28, "c": 5.213, "beta": 105.15}, "sites": [["Au", "2a", 0, 0, 0], ["Bi", "4i", 0.1903, 0, 0.7932], ["Sb", "4i", 0.4159, 0, 0.6641]], "relaxed_in": "r²SCAN+rVV10", "starting_structure": "a calculated one from the Alexandria database"}, "values": {"sites": {"Au": {"Vzz_1e21_V_per_m2": 9.17, "asymmetry": 1.0, "isotope": "197Au", "quadrupole_coupling_size_MHz": 121, "highest_NQR_line_MHz": 69.9}, "Bi": {"Vzz_1e21_V_per_m2": 3.8, "asymmetry": 0.03, "Vzz_axis": "at 24° to its shortest bond (to Au)", "isotope": "209Bi", "quadrupole_coupling_size_MHz": 38.8, "highest_NQR_line_MHz": 6.46}, "Sb": {"Vzz_1e21_V_per_m2": -6.77, "asymmetry": 0.18, "isotope": "121Sb", "quadrupole_coupling_size_MHz": 88.9, "highest_NQR_line_MHz": 26.5}}}, "ground_state": {"method": "r²SCAN+rVV10", "program": "dft", "energy_above_hull_meV_per_atom": 62, "magnetic_order": "none"}, "notes_on_the_results": {"notes": ["The gradients are for atoms at rest. Vzz is the tensor's principal value of largest size. A coupling is the size of eQVzz/h, for the isotope's tabulated quadrupole moment Q (Stone, IAEA, INDC(NDS)-0833, 2021, and for Bi arXiv:2503.19488).", "At Bi, a coarser mesh of k-points changes the gradient by 20%.", "By Löwdin's projections in the DFT code, Bi's p orbital along the axis of Vzz holds 1.06 electrons, and the two across it 1.02 each on average. These counts move charge from anions to cations, so they compare only between sites with like neighbours, and to about 0.03 electron. In our tests an imbalance of under 0.2 electron followed the gradient poorly.", "The gradient at Au is less sure than the known error says. Those of linear gold(I) were 11 to 38% too small, and those of square-planar gold(III) up to 1.9 mm/s off, most of all where the measured one is near zero.", "At Au and Sb, a coarser mesh of k-points may change the gradient by up to a quarter, or by 0.04 × 10²¹ V/m² where it is small.", "Where the asymmetry is near 1, Vzz's sign and axis say little.", "The remaining notes are on the crystal's structure and ground state.", "The crystal's relaxation began in space group P-1 with 5 atoms in the primitive cell, and ended within 0.03 Å of the higher symmetry of space group C2/m."]}, "run_times": {"this_property": ["r²SCAN+rVV10 single point with electric field gradients (5 atoms, 2,816 k-points): 85 s on 16 vCPUs (Intel Xeon).", "r²SCAN+rVV10 single point with electric field gradients on a coarser k-mesh as a check (5 atoms, 1,404 k-points): 72 s on 4 vCPUs (Intel Xeon).", "r²SCAN+rVV10 single point (5 atoms, 672 k-points): 15 s on 16 vCPUs (AMD EPYC).", "Together these used 31 vCPU-minutes."]}}